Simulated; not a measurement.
{"formula": "Sc6NiRu5", "space_group": "Immm", "property": "orbital make-up of the electronic states", "method": {"name": "r²SCAN, with Löwdin's projections of the states", "program": "our DFT code", "known_error": "In our tests on 61 crystals, our DFT code and VASP agreed within 0.05 eV on a centre and 1 point on a share nine times in ten, but another choice of orbitals often changes a share by 10 to 60% of itself, and typically moves a centre by 0.1 eV, or by 0.3 for an early metal's d and 0.7 for a metal's p."}, "notes": ["Our DFT code projects the states on free atoms' orbitals, made orthogonal by Löwdin's method, and our own script averages over energy, so counts and shares are approximate.", "A shell's centre is the mean energy of the middle 80% of its filled states, over all its element's atoms, and its marks are the means around their 10% and 90% points. Its count includes its share of the bonds, so a formally empty shell has one too.", "Energies are from the Fermi level, and states are counted down to −12 eV, or −17 for Sc 3d. A shell may have gaps between its marks, so its centre is a mean and needn't be a level. Weight in a distant band can pull a mark far out, and the centre too.", "Densities of states are of both spins, and are converged to about 5%, except beside narrow peaks and in dips. Those at the Fermi level are averaged over about 0.1 eV, so beside a steep edge they take in its tail.", "The rest of the states lies in shells that aren't named, such as most elements' outer s, or in no orbital, as between the atoms. Most metals' empty p shells aren't projected on, so their neighbours' counts and shares take in part of that weight.", "The d shell of Sc is wide enough to take in part of the neighbours' states, so its weight in the filled states and at the Fermi level can be too high."], "values": {"filled_shells": {"Sc 3d": {"electrons_per_atom": 1.8, "centre_eV": -1.86, "lower_mark_eV": -3.2, "upper_mark_eV": -0.5}, "Ni 3d": {"electrons_per_atom": 8.9, "centre_eV": -1.75, "lower_mark_eV": -2.6, "upper_mark_eV": -0.9}, "Ru 4d": {"electrons_per_atom": 7.6, "centre_eV": -1.73, "lower_mark_eV": -3.0, "upper_mark_eV": -0.6}}, "states_at_the_fermi_level_per_eV_per_atom": 0.54, "mean_states_per_eV_per_atom_in_ranges_from_the_fermi_level": {"−1.5 to 0 eV": 1.45, "−0.3 to 0 eV": 0.69, "0 to 0.3 eV": 0.51, "0 to 1.5 eV": 0.41}, "shares_at_the_fermi_level_percent": {"Sc 3d": 40, "Ru 4d": 29, "Ni 3d": 4, "the rest": 26}, "states_at_the_fermi_level_per_eV_per_atom_of_its_element": {"Sc 3d": 0.43, "Ni 3d": 0.29, "Ru 4d": 0.38}}, "structure": {"cell": {"a": 4.505, "b": 6.379, "c": 13.494}, "sites": [["Sc", "4g", 0, 0.253, 0], ["Sc", "8l", 0, 0.2482, 0.3323], ["Ni", "2b", 0, 0.5, 0.5], ["Ru", "2c", 0.5, 0.5, 0], ["Ru", "4i", 0, 0, 0.164], ["Ru", "4j", 0.5, 0, 0.3334]], "relaxed_in": "r²SCAN", "starting_structure": "a calculated one from the Alexandria database"}, "ground_state": {"method": "r²SCAN", "program": "our DFT code", "energy_above_hull_meV_per_atom": 0, "magnetic_order": "none"}, "notes_on_the_results": {"notes": ["Within 1.5 eV of the Fermi level the density of states, per eV and atom and averaged over about 0.1 eV, is highest (1.94) at −1.40 eV. Within 1.5 eV of the Fermi level it is lowest (0.21) at +0.85 eV."]}, "run_times": {"this_property": ["Our DFT code, r²SCAN single point with density of states (12 atoms, 8×8×8 k-mesh, 15×15×15 k-mesh for the density of states): 49 s on 16 vCPUs (AMD EPYC)."]}}